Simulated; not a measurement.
{"formula": "CuSiO3", "space_group": "Pmma", "property": "pair of antisites", "of": {"defect": "Cu and Si on each other's sites", "charge": 0}, "method": {"name": "r²SCAN+rVV10 supercell, relaxed in a fixed cell", "program": "dft", "known_error": "It wasn't checked against measurement; in seven tests a larger cell changed it by up to 0.34 eV, and may change it by more where the two atoms aren't neighbours or leave their sites."}, "notes": ["Two nearby atoms of unlike elements, from among Cu and Si, were exchanged in an antiferromagnetic supercell of 120 atoms that repeats every 11.3 Å, and all atoms were relaxed in the fixed cell.", "Only the neutral defect was calculated, though in a crystal with a gap a charged one may cost less.", "The remaining notes are on the crystal's structure and ground state.", "A non-collinear magnetic order, of which none was calculated, may be lower.", "Without a U, the gap in r²SCAN+rVV10 of a compound with moments on an open d shell can be several times too narrow.", "r²SCAN+rVV10 can choose the wrong magnetic order, or give one to a crystal that really has none."], "structure": {"cell": {"a": 8.578, "b": 2.833, "c": 4.613}, "sites": [["Cu", "2a", 0, 0, 0], ["Si", "2f", 0.25, 0.5, 0.4125], ["O", "2e", 0.25, 0, 0.6014], ["O", "4j", 0.0937, 0.5, 0.2165]], "relaxed_in": "r²SCAN+rVV10", "starting_structure": "a calculated one from the Materials Project"}, "values": {"energy_to_exchange_two_nearby_atoms_eV": 3.24}, "ground_state": {"method": "r²SCAN+rVV10", "program": "dft", "energy_above_hull_meV_per_atom": 56, "magnetic_order": "antiferromagnetic"}, "notes_on_the_results": {"notes": ["The cheapest pair is Cu–Si (3.20 Å), whose exchange takes 3.24 eV.", "The mean distance to the atoms that were nearest to each site goes from 1.91 to 1.72 Å with Si on Cu's site (4 O, which end at 1.62 to 1.77 Å) and from 1.64 to 1.95 Å with Cu on Si's site (4 O, which end at 1.85 to 2.24 Å). The distances that shorten by 0.4 Å or more, to under 3.6 Å, are 1 O–Si from 2.82 to 1.89 Å, 2 Cu–Cu from 3.73 to 3.20 Å, 1 Cu–O from 2.82 to 2.42 Å, 2 Si–Si from 3.73 to 3.15 Å, 1 Cu–O from 3.41 to 2.98 Å, 2 Cu–O from 3.97 to 3.55 Å and 11 more, which may include new bonds.", "The exchanged atoms' moments: Cu +0.6 μB, against −0.7 on its own site. Each is counted in a sphere whose size follows the atom's shortest bond, so part of a change can come from that. It has a net moment of 2.00 μB. The crystal's gap in r²SCAN+rVV10 is 1.76 eV, and the swap leaves 4.0 electrons in it, about 0.6 eV above the valence band, and 1.0 empty states in it, about 1.5 eV above the valence band. Further filled levels lie up to about 0.2 eV above the valence band.", "A learned potential (PET-OMat) gave DFT its first guesses. It also pushed the atoms around this pair to look for other minima, and the lowest that it reached in that way led DFT to a higher form. Also relaxed: another Cu–Si (3.20 Å) from its first guess, 0.02 eV higher; Cu–Si (3.20 Å) from a pushed guess, 0.11 eV higher; another Cu–Si (3.20 Å) from a pushed guess, 0.14 eV higher.", "The remaining notes are on the crystal's structure and ground state.", "An estimate puts this formula's other structure higher. It rests on a stored DFT result in the DFT code's r²SCAN, shifted by a fit to the scale of the DFT code's r²SCAN+rVV10. Only the shift depends on a structure that a learned potential relaxed."]}, "run_times": {"this_property": ["The learned potential PET-OMat, relaxations of a supercell with an antisite pair (120 atoms, 2 defect positions): 7.3 min on 16 vCPUs (AMD EPYC).", "r²SCAN+rVV10 relaxation in a fixed cell, 7 runs (120 atoms, 6 k-points, spin-polarised): from 2.4 min to 3.5 min (both of those: 7 steps) on 16 vCPUs (AMD EPYC), summing to 21 min.", "r²SCAN+rVV10 single point, 10 runs (spin-polarised): from 13 s (40 atoms, 18 k-points) to 3.6 min (120 atoms, 18 k-points) on 16 vCPUs (AMD EPYC), summing to 20 min.", "Together these used 13 vCPU-hours.", "Its runs, timed or not, include those on the perfect crystal."]}}